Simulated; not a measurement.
{"defect": "N in place of O", "place": "10.5 Å from the electrode's outer plane at interface 1 and 1.7 Å from the boundary between the oxides, in the amorphous HfO₂", "stack": "amorphous HfO₂ and amorphous SiO₂ between TiN(001) electrodes with 1.7 more O per nm²", "series": ["N in place of O, in a stack of amorphous HfO₂ and amorphous SiO₂ between TiN(001) electrodes with 1.7 more O per nm², by its depth", "Impurities in place of O beside the boundary between the oxides, in the film of interface 1, in a stack of amorphous HfO₂ and amorphous SiO₂ between TiN(001) electrodes with 1.7 more O per nm², by the element"], "model": "The clean cell has 311 atoms and an area of 116 Å², with sides of 10.8 and 10.8 Å. It repeats the electrode and the oxide with no vacuum, so it's a shorted capacitor with two interfaces, whose outer planes of metal are 23.0 Å apart. The amorphous HfO₂ lies at interface 1 and reaches 12.2 Å from it, and the amorphous SiO₂ at interface 2. The electrode is 5 atomic planes of rock-salt TiN(001). It has r²SCAN's lattice. The oxide has 2 O atoms beyond its formula for each interface. So thin a glass lies partly in layers along the electrodes. The clean stack has fields of its own, which a charged defect feels: its bands fall towards the boundary between the oxides from both sides, by about 1.2 eV through the SiO₂. The learned potential PET-MAD melted the oxide and cooled it over 19 ps to its bulk's density, with springs that kept the electrode whole, the silica fully bonded and the layers from mixing. r²SCAN took the lowest of 3 such stacks, tried 56 local disturbances on it (none of the last round lowered it by over 0.06 eV), and relaxed its atoms and period. It is one model, and a real interface has many structures. A barrier comes from a straight line through the oxide's inner potentials, extended towards the metal, though in a glass they can bend. ", "method": "Plane-wave PAW DFT, with waves that fade out about a cutoff of 510 eV and end at 561, a shifted 2×2×1 k-mesh and 0.2 eV of Gaussian smearing, extrapolated to none. The meta-GGA r²SCAN and the screened hybrid HSE06 each relaxed all the atoms, and the meta-GGA LAK is a single point on r²SCAN's structures. Each functional's last run had a search for lower electronic states, and a free spin unless a note says otherwise. A hybrid gives the oxide the widest gap of these, and is the least suited to the metal. The learned potential PET-MAD relaxed 14 starts at this site. r²SCAN relaxed 2 of the resulting forms, and then the lowest with its ions moved as for a higher and a lower charge. HSE06 began from r²SCAN's lowest, from any near rival of another charge, and with those moves if a level lay near the Fermi level. Before r²SCAN's lowest form was chosen, another learned potential relaxed 64 distortions of the best so far, which gave no new form to try. The lattice is the clean stack's. Every formation energy includes r²SCAN's step to a 4×4×1 mesh, which is +0.01 eV. The oxide's band edges are its bulk's in the same functional, lined up by the potential at its inner atoms. A glass's lie in the tails of its bands. The cell is neutral, so any charge on the defect comes from the electrodes, whose Fermi level sets it. Every value is for this cell's 8.6 × 10¹³ defects per cm², with no correction to a lone defect. Inside the oxide that density favours smaller charges, lowers a positive defect's levels and raises a negative one's. No value has vibrations or temperature.", "known_errors": "Against 10 measured barriers for electrons, in stacks with stoichiometric interfaces, HSE06 was 1.34 eV off on average (42% of their size), mostly too low. That failed our check, as it did no better between like cases than predicting no change. Against 8 measured barriers for electrons, in stacks with oxidised interfaces, HSE06 was 0.80 eV off on average (25% of their size), mostly too low. That failed our check, as it did no better between like cases than predicting no change. A defect's shift of the barrier had the measured sign in 9 of 9 cases in HSE06, as a median over sites, though 7 of those medians were under 0.1 eV. No formation energy or size of a shift was checked. Where this model's barriers differ from a real gate's, a defect inside the oxide can take another charge there, and its energy differs by about its charge times that. In r²SCAN, doubling the cell's area (at one k-point) lowered the formation energies of charged defects inside the oxide by 0.07 to 0.21 eV in HfO₂ (four cases, averaging 3.5% of their mean size) and by 0.4 to 0.5 eV in SiO₂ (three, 23%). It moved two in amorphous Al₂O₃ by −0.1 and +0.7 eV, the second of which had rebuilt the small cell's glass, and two at an interface by up to 0.06 eV. A harder search, from other random starts, agreed within 0.02 eV in 22 of 23 sampled cases, and lowered one O vacancy in a glass by 1.4 eV (23%). Both used only PET-MAD. Further starts from another learned potential lowered 5 of 50 cases by over 0.1 eV, by a median of 0.4 eV (19%) and up to 4.8, and the method says whether this case had those. No search annealed, so a lower form can still be missed, above all in a glass.", "notes": ["In HSE06 and r²SCAN the bonding also changed over 5 Å from the defect (11 bonds), which is particular to this model, and the bands' shifts include that dipole."], "conventions": "A formation energy exchanges atoms with N₂ molecules and O₂ molecules. Edges and peaks count from the Fermi level, and the near atoms' places from the defect, with z rising through the oxide from interface 1 to 2. The barrier runs from the Fermi level to the oxide's conduction edge, and HSE06's is for its own relaxed stack. The bands' shift fades towards a far electrode because the two are shorted. A peak is one in the density of Kohn–Sham states on the oxide's atoms near the defect, between −5 and +2.8 eV, and isn't a charge transition level. An orbital of both spins that lay wholly on those atoms would count as two states. The defect's charge state counts from the clean site, and is inferred from the count of electrons, the spin and the electrode's gain of Bader electrons, where those agree. Other charge states are given if they were found within 0.7 eV in r²SCAN, or 0.35 in HSE06. The electrode's gain is a tenth to four fifths of the charge, since the oxide's polarisation offsets part of it, and its outer layer can take part.", "the_site_in_the_clean_stack_in_r²SCAN": [{"atom": "O146", "bonds_angstrom": ["Hf 2.04", "Hf 2.19", "Hf 2.27"], "bader_charge": -1.37}], "formation_energy_eV": {"HSE06": 2.41, "LAK": 2.39, "r²SCAN": 2.43}, "inferred_charge_state": {"HSE06": "−1", "LAK": "−1", "r²SCAN": "−1"}, "agreement_of_the_functionals": {"formation_energy": "the same sign in all, with a spread of 0.04 eV, or 2% of its mean size"}, "relaxed_structure": {"HSE06": {"bonds_angstrom": {"N312": {"Hf190": 2.05, "Hf182": 2.12, "Hf147": 2.13}}, "new_bonds_between_host_atoms_angstrom": {"Hf136–O194": 2.09, "Hf136–O197": 2.65, "Hf137–O178": 2.41, "O154–Hf218": 2.67, "O179–Hf199": 2.23, "Hf200–O202": 2.54}, "broken_bonds_angstrom": {"N111–Hf199": 3.27, "Hf133–O141": 3.14, "Hf136–O142": 3.52, "Hf136–O179": 3.21, "Hf149–O198": 2.98, "O183–Hf200": 3.14, "O192–Hf204": 3.05, "O203–Hf227": 3.3}, "largest_move_of_a_host_atom_angstrom": {"within 5 Å": 0.43, "beyond": 0.66}, "near_atoms_angstrom": {"N312": [0.0, 0.0, 0.0], "Hf190": [-0.71, -1.54, 1.15], "Hf182": [-0.49, -0.67, -1.95], "Hf147": [1.73, -0.52], "O207": [-0.55, -2.54, -0.7], "O171": [1.2, 0.61, -2.35], "O135": [-2.49, -0.75, -1.35], "O169": [-0.1, 2.84, 1.04], "O153": [-2.3, 1.83, -0.88], "O139": [2.14, 1.82, 1.46], "O144": [1.42, -1.95, -2.16], "O198": [-0.1, 2.81, -1.73], "O263": [1.01, -2.74, 1.57], "O167": [-2.84, -0.89, 1.61], "Hf228": [-3.38, 0.37, 0.07], "O291": [-0.74, -1.24, 3.08], "O197": [3.22, 1.06, -0.78]}}, "r²SCAN": {"bonds_angstrom": {"N312": {"Hf190": 2.05, "Hf182": 2.13, "Hf147": 2.13}}, "new_bonds_between_host_atoms_angstrom": {"Hf136–O197": 2.62, "Hf137–O178": 2.41, "O154–Hf218": 2.67, "O179–Hf199": 2.25, "Hf200–O202": 2.47}, "broken_bonds_angstrom": {"N111–Hf199": 3.28, "Hf133–O141": 3.12, "Hf136–O142": 3.58, "Hf136–O179": 3.14, "Hf149–O198": 2.98, "O183–Hf200": 3.18, "O192–Hf204": 3.04, "O203–Hf227": 3.32}, "largest_move_of_a_host_atom_angstrom": {"within 5 Å": 0.43, "beyond": 0.67}}}, "electrons": {"HSE06": {"oxide_edges_nearest_the_defect_in_the_clean_stack_eV": {"valence": -4.42}, "those_edges_as_the_layer_of_defects_shifts_them_eV": {"valence": -4.5, "conduction": 1.05}, "peaks_that_it_adds_in_that_gap": [{"eV": -4.39, "state": "filled", "states_on_the_near_atoms": 2.1, "mostly_on": ["N312"]}, {"eV": -3.91, "state": "filled", "states_on_the_near_atoms": 1.8, "mostly_on": ["N312"]}], "bader_electrons_gained_by_the_electrode": -0.52, "bader_charges": {"N312": -1.76, "Hf190": 2.68, "Hf182": 2.7, "Hf147": 2.71}, "their_changes_from_the_clean_stack": {"Hf190": -0.09, "Hf182": -0.06, "Hf147": -0.06}, "spin_on_the_near_atoms_muB": 0.0, "shift_of_the_oxide's_bands_eV_by_distance_from_that_interface": {"5 Å": 0.14, "7 Å": -0.01, "12 Å": -0.09, "15 Å": -0.05, "19 Å": -0.03}}, "LAK": {"oxide_edges_nearest_the_defect_in_the_clean_stack_eV": {"valence": -3.78, "conduction": 0.8}, "those_edges_as_the_layer_of_defects_shifts_them_eV": {"valence": -3.8, "conduction": 0.78}, "peaks_that_it_adds_in_that_gap": [{"eV": -3.39, "state": "filled", "states_on_the_near_atoms": 2.1, "mostly_on": ["N312"]}], "bader_electrons_gained_by_the_electrode": -0.52, "bader_charges": {"N312": -1.78, "Hf190": 2.69, "Hf182": 2.71, "Hf147": 2.72}, "their_changes_from_the_clean_stack": {"Hf190": -0.08, "Hf182": -0.05, "Hf147": -0.06}, "spin_on_the_near_atoms_muB": 0.0, "shift_of_the_oxide's_bands_eV_by_distance_from_that_interface": {"5 Å": 0.13, "7 Å": 0.06, "12 Å": -0.01, "15 Å": 0.03, "19 Å": 0.01}}, "r²SCAN": {"oxide_edges_nearest_the_defect_in_the_clean_stack_eV": {"valence": -3.64, "conduction": 0.8}, "those_edges_as_the_layer_of_defects_shifts_them_eV": {"valence": -3.66, "conduction": 0.78}, "peaks_that_it_adds_in_that_gap": [{"eV": -3.31, "state": "filled", "states_on_the_near_atoms": 2.3, "mostly_on": ["N312"]}], "bader_electrons_gained_by_the_electrode": -0.51, "bader_charges": {"N312": -1.73, "Hf190": 2.63, "Hf182": 2.66, "Hf147": 2.66}, "their_changes_from_the_clean_stack": {"Hf190": -0.09, "Hf182": -0.05, "Hf147": -0.06}, "spin_on_the_near_atoms_muB": 0.0, "shift_of_the_oxide's_bands_eV_by_distance_from_that_interface": {"5 Å": 0.13, "7 Å": 0.05, "12 Å": -0.01, "15 Å": 0.03, "19 Å": 0.01}}}, "run_times": ["search of the defect's forms with the learned potential PET-MAD (311 atoms): 397 s on 16 vCPUs (AMD EPYC).", "relaxation with r²SCAN, 2 runs (311 atoms): 142 to 609 s each on 16 vCPUs (AMD EPYC, Intel Xeon).", "single point with r²SCAN, 4 runs (311 atoms): 472 to 1,124 s each on 32 vCPUs (AMD EPYC, Intel Xeon).", "relaxation with r²SCAN, 4 runs (311 atoms): 887 to 1,413 s each on 32 vCPUs (AMD EPYC, Intel Xeon).", "relaxations with a learned potential, and not DFT (311 atoms): 11 s on one shared H100.", "single point with HSE06 (311 atoms): 339 s on one H100.", "relaxation with HSE06 (311 atoms): 56 s on one H100.", "single point with HSE06, 2 runs (311 atoms): 262 to 292 s each on one H200.", "relaxation with HSE06, 2 runs (311 atoms): 44 to 109 s each on one H200.", "single point with LAK, 2 runs (311 atoms): 738 to 1,214 s each on 32 vCPUs (AMD EPYC)."]}